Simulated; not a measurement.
{"material": "amorphous SiO₂/largely crystalline HfO₂ with an oxide layer of 75% Sc and 25% V", "family": "dipole layers between amorphous silica and largely crystalline hafnia", "design": {"dopant": "V", "codopant": "Sc", "share": 75}, "added_cations_1e14_per_cm2": {"Sc": 5.44, "V": 1.81}, "method": "Learned potentials made this structure. NEP89 quenched the two films, and PET-MAD relaxed them, and then, with every mass set to 25 u, melted the middle of the stack at 5000 K, held it at 3200 K for 4.5 ps, cooled it to 1400 K in 9 ps and then to 100 K, and relaxed it. r²SCAN at 500 eV (PAW, Γ point, dipole correction) then relaxed it for up to 12 steps, towards 0.12 eV/Å. Atoms tagged 0 stayed where the potentials put them, and those tagged 2 moved as one body. The undoped stacks' and crystalline oxides' values were calculated beforehand in the DFT code, with the same PAW files. A threshold shift is the vacuum step of a blank, which is the same stack with a layer of HfO₂, less this stack's.", "check_against_measurements": "This method missed its check: for six elements, differences between mean shifts were 0.32 V off, where 0.25 was allowed and predicting no change gives 0.44. That supports a large change's direction, and not its size. The other quantities are unchecked. Measured with Sc alone, in other stacks: −0.05 V for a whole film of its oxide, with fixed charge taken out (Adachi et al., ECS Transactions 11(4), 157, 2007). No measured shift was compared for V.", "limits": "There is no silicon channel, gate metal or fixed charge, and the layer was put at the interface by hand. The potentials have no explicit long-range electrostatics. PET-MAD's energies favour large dipoles more than r²SCAN's do, so it probably exaggerates differences between layers. The slab's free faces can set its gap. The melt's height is fixed by an assumed volume for each oxide, which the added thickness mostly repeats.", "note": "This is one small glass. Its step scatters from glass to glass by 0.6 to 1.2 V, depending on the layer, so only the mean of many is a prediction. A state's shares are as the DFT code divides it among the atoms, and another division would give other shares.", "zero_of_the_shifts": "The blank only adds HfO₂ to HfO₂, which should shift nothing, yet its vacuum step lies 0.26 ± 0.05 V from that of the stack with no layer, for an unknown cause. So the zero of these shifts is unsure by about that much, and those from the blank were mostly more negative than the measured ones. This layer's mean shift is negative from the blank and positive from the stack with no layer, so the calculation doesn't show which way it moves a threshold.", "threshold_shift_of_all_cells_V": {"mean": -0.195, "standard_error": 0.083, "cells": 126, "mean_from_the_stack_with_no_layer": 0.074}, "r2SCAN": {"vacuum_step_hafnia_less_silica_eV": -0.316, "slab_gap_eV": 2.368, "highest_filled_state_shares": {"Si": 0.0, "O": 0.95, "Hf": 0.05, "Sc": 0.0, "V": 0.0}, "lowest_empty_state_shares": {"Si": 0.0, "O": 0.27, "Hf": 0.02, "Sc": 0.01, "V": 0.7}, "threshold_shift_V": -1.706, "largest_force_left_eV_per_angstrom": 0.072, "dopants": {"Sc": {"effective_coordination_number": 4.34, "oxygen_bond_angstrom": 2.03, "share_of_its_oxygens_on_Si": 0.48, "share_of_its_oxygens_on_Hf": 0.57}, "V": {"effective_coordination_number": 3.81, "oxygen_bond_angstrom": 1.716, "share_of_its_oxygens_on_Si": 0.14, "share_of_its_oxygens_on_Hf": 0.57}}, "Si_O_Si_bridges": 41, "oxygens_on_one_Si": 14, "O_O_bonds": 0}, "structure_from_the_learned_potentials": {"cell_angstrom": [10.5, 10.5, 29.0], "elements": "Si O Si O Si O Si Si O O O Si O Si O O O Si O O O O Si O Si O O O O Si O O O O O O Si Si Si Si Si O O O O O Si O O O O O O O O O Si O O O Si Si O O O Si O Si O O Si Si O O Hf Hf O O Hf O Hf O O O O Hf Hf O Hf O Hf O O Hf O O O O O Hf O Hf O O O O Hf O O O O Hf O O Hf O O Hf Hf O O Hf O Hf Hf O Hf O O O Hf O O O Hf O O O O O O Hf Hf O O Sc O O Sc O O Sc O Sc O V O O O O Sc O O Sc O V", "tags": "0101000011111101111111011001100100101110100001111000001000010100110100101212211221211221122211122111212111112212111122111222121212212212221212221111111111111111111111", "positions_angstrom": [[3.743, 9.258, 7.246], [4.91, 3.985, 10.87], [0.996, 9.025, 6.405], [2.938, 0.16, 12.52], [5.669, 6.847, 7.412], [3.729, 0.395, 7.46], [1.188, 6.043, 6.085], [9.689, 3.949, 5.854], [7.722, 9.672, 15.47], [9.475, 1.215, 20.17], [9.209, 3.827, 12.53], [8.721, 0.983, 9.294], [0.972, 8.032, 10.334], [1.77, 4.64, 10.585], [6.398, 7.084, 8.837], [0.823, 2.218, 13.899], [3.638, 1.79, 10.891], [10.253, 0.992, 14.021], [0.295, 4.682, 9.915], [8.46, 10.033, 9.951], [5.66, 0.16, 14.063], [1.719, 3.856, 12.014], [3.985, 4.706, 6.207], [6.986, 2.707, 11.81], [2.049, 9.564, 13.42], [5.349, 4.508, 5.281], [6.988, 3.467, 7.115], [9.103, 2.013, 10.494], [4.956, 9.919, 10.763], [10.188, 5.199, 8.52], [9.614, 4.097, 7.481], [8.962, 1.263, 13.058], [8.946, 6.193, 8.804], [3.477, 3.138, 6.445], [0.329, 6.333, 12.406], [4.702, 2.614, 8.527], [6.41, 4.187, 11.446], [6.67, 9.408, 14.257], [4.045, 3.055, 9.91], [4.295, 1.884, 7.142], [3.556, 0.136, 10.958], [2.595, 9.152, 6.097], [4.532, 5.652, 7.457], [8.241, 4.316, 5.148], [0.747, 9.041, 8.015], [2.679, 3.81, 9.542], [1.437, 7.154, 11.627], [7.583, 7.295, 11.016], [0.485, 5.196, 15.288], [8.18, 1.117, 6.11], [0.695, 7.567, 5.738], [9.844, 1.242, 8.12], [0.072, 10.287, 5.916], [0.232, 5.026, 5.268], [2.212, 10.297, 10.104], [2.716, 5.594, 5.682], [6.854, 4.629, 5.963], [5.634, 1.477, 6.33], [7.288, 1.22, 8.521], [2.718, 9.581, 14.854], [9.772, 1.103, 6.468], [8.605, 2.46, 11.988], [5.046, 8.304, 6.91], [3.22, 8.6, 8.639], [7.236, 4.824, 10.184], [7.592, 6.317, 9.693], [6.85, 6.189, 6.473], [1.752, 8.96, 9.279], [0.929, 5.877, 7.696], [10.278, 2.436, 5.67], [8.461, 0.28, 16.428], [7.044, 1.832, 7.025], [4.332, 3.158, 18.327], [3.097, 3.067, 21.839], [9.726, 6.447, 15.946], [1.848, 6.559, 23.425], [5.952, 4.814, 23.849], [1.522, 3.006, 18.16], [2.786, 10.011, 19.691], [0.702, 4.81, 23.852], [1.849, 3.062, 23.425], [1.749, 1.243, 19.97], [8.347, 3.061, 21.839], [4.288, 1.117, 19.936], [9.486, 4.88, 20.18], [9.76, 8.309, 22.321], [7.099, 3.062, 23.426], [4.118, 6.558, 18.223], [2.852, 3.003, 19.682], [0.704, 8.31, 23.845], [4.511, 8.314, 22.321], [5.626, 10.063, 22.036], [4.248, 4.884, 20.208], [5.415, 8.244, 18.623], [0.383, 8.085, 16.379], [0.704, 1.312, 23.848], [8.346, 6.565, 21.838], [6.334, 10.044, 18.296], [6.95, 4.866, 19.968], [0.202, 8.183, 18.516], [3.145, 4.815, 23.797], [8.054, 6.57, 19.697], [0.374, 6.558, 22.036], [9.533, 3.054, 18.298], [4.225, 8.323, 20.232], [1.673, 8.301, 19.971], [5.628, 1.496, 18.352], [6.944, 8.328, 20.04], [0.377, 3.062, 22.035], [3.095, 10.061, 21.837], [3.751, 9.381, 17.915], [9.761, 4.81, 22.322], [9.428, 8.376, 20.077], [2.448, 6.077, 10.908], [8.209, 3.143, 19.74], [9.324, 6.564, 18.024], [8.396, 1.315, 23.797], [1.848, 10.06, 23.422], [7.96, 10.12, 19.72], [4.821, 1.422, 16.356], [1.255, 10.001, 18.069], [9.762, 1.312, 22.321], [5.953, 1.312, 23.85], [7.097, 6.563, 23.424], [5.447, 4.938, 18.526], [3.146, 8.312, 23.796], [2.772, 6.486, 19.752], [3.145, 1.314, 23.79], [1.343, 6.51, 18.268], [8.393, 4.813, 23.794], [4.511, 4.813, 22.322], [6.814, 3.296, 18.126], [8.396, 8.312, 23.797], [8.345, 10.063, 21.84], [7.24, 6.949, 13.121], [5.625, 3.062, 22.037], [3.096, 6.562, 21.838], [5.954, 8.315, 23.848], [6.992, 1.441, 19.869], [0.372, 10.061, 22.035], [8.715, 6.729, 14.297], [4.513, 1.312, 22.32], [7.099, 10.062, 23.426], [5.625, 6.564, 22.034], [0.533, 10.151, 13.472], [2.511, 2.237, 12.85], [6.032, 7.923, 14.406], [4.022, 2.53, 13.998], [0.283, 1.421, 18.571], [6.638, 2.77, 14.699], [2.208, 8.172, 12.635], [0.244, 4.608, 13.395], [1.753, 4.724, 20.041], [2.277, 8.986, 16.598], [9.041, 10.158, 17.862], [5.285, 1.722, 14.797], [6.636, 6.66, 18.181], [6.388, 5.234, 12.661], [8.442, 4.559, 16.116], [7.482, 1.511, 16.747], [6.917, 9.287, 10.819], [5.835, 4.64, 16.362], [7.375, 9.148, 12.779], [0.362, 4.646, 18.602], [9.787, 0.78, 15.574], [7.124, 3.591, 16.289]]}, "structure_after_r2SCAN": {"cell_angstrom": [10.5, 10.5, 29.0], "elements": "Si O Si O Si O Si Si O O O Si O Si O O O Si O O O O Si O Si O O O O Si O O O O O O Si Si Si Si Si O O O O O Si O O O O O O O O O Si O O O Si Si O O O Si O Si O O Si Si O O Hf Hf O O Hf O Hf O O O O Hf Hf O Hf O Hf O O Hf O O O O O Hf O Hf O O O O Hf O O O O Hf O O Hf O O Hf Hf O O Hf O Hf Hf O Hf O O O Hf O O O Hf O O O O O O Hf Hf O O Sc O O Sc O O Sc O Sc O V O O O O Sc O O Sc O V", "tags": "0101000011111101111111011001100100101110100001111000001000010100110100101212211221211221122211122111212111112212111122111222121212212212221212221111111111111111111111", "positions_angstrom": [[3.743, 9.258, 7.246], [4.894, 4.018, 10.848], [0.996, 9.025, 6.405], [2.923, 0.158, 12.47], [5.669, 6.847, 7.412], [3.729, 0.395, 7.46], [1.188, 6.043, 6.085], [9.689, 3.949, 5.854], [7.717, 9.596, 15.446], [9.527, 1.09, 20.126], [9.178, 3.822, 12.497], [8.72, 0.984, 9.294], [0.988, 8.073, 10.351], [1.774, 4.658, 10.575], [6.398, 7.084, 8.837], [0.785, 2.178, 13.83], [3.64, 1.812, 10.874], [10.23, 0.941, 13.948], [0.293, 4.689, 9.913], [8.464, 10.035, 9.952], [5.637, 0.087, 14.029], [1.738, 3.872, 11.999], [3.985, 4.706, 6.207], [6.96, 2.693, 11.765], [2.037, 9.571, 13.381], [5.349, 4.508, 5.281], [6.988, 3.467, 7.115], [9.098, 2.027, 10.473], [4.961, 9.935, 10.736], [10.188, 5.199, 8.52], [9.614, 4.097, 7.481], [8.928, 1.237, 13.007], [8.946, 6.193, 8.804], [3.477, 3.138, 6.445], [0.352, 6.316, 12.37], [4.702, 2.614, 8.527], [6.398, 4.182, 11.421], [6.663, 9.354, 14.239], [4.034, 3.078, 9.899], [4.295, 1.884, 7.142], [3.562, 0.162, 10.928], [2.595, 9.152, 6.097], [4.532, 5.652, 7.457], [8.241, 4.316, 5.148], [0.747, 9.041, 8.015], [2.669, 3.826, 9.517], [1.458, 7.16, 11.62], [7.605, 7.284, 11.006], [0.53, 5.134, 15.248], [8.18, 1.117, 6.11], [0.695, 7.567, 5.738], [9.844, 1.242, 8.12], [0.072, 10.287, 5.916], [0.232, 5.026, 5.268], [2.226, 10.342, 10.048], [2.716, 5.594, 5.682], [6.854, 4.629, 5.963], [5.634, 1.477, 6.33], [7.288, 1.22, 8.521], [2.675, 9.655, 14.825], [9.772, 1.103, 6.468], [8.576, 2.454, 11.965], [5.046, 8.304, 6.91], [3.22, 8.6, 8.639], [7.226, 4.816, 10.156], [7.593, 6.311, 9.689], [6.85, 6.189, 6.473], [1.756, 8.981, 9.279], [0.929, 5.877, 7.696], [10.278, 2.436, 5.67], [8.488, 0.198, 16.388], [7.044, 1.832, 7.025], [4.412, 3.039, 18.308], [3.154, 2.949, 21.798], [9.776, 6.377, 15.931], [1.905, 6.441, 23.384], [6.008, 4.696, 23.808], [1.602, 2.877, 18.121], [2.846, 9.903, 19.664], [0.758, 4.692, 23.81], [1.905, 2.943, 23.384], [1.803, 1.129, 19.954], [8.403, 2.943, 21.798], [4.347, 0.986, 19.887], [9.542, 4.778, 20.126], [9.817, 8.191, 22.28], [7.155, 2.944, 23.384], [4.169, 6.445, 18.189], [2.916, 2.88, 19.649], [0.76, 8.192, 23.804], [4.567, 8.195, 22.28], [5.682, 9.945, 21.994], [4.302, 4.774, 20.163], [5.47, 8.134, 18.585], [0.472, 7.981, 16.343], [0.76, 1.194, 23.807], [8.402, 6.447, 21.797], [6.388, 9.936, 18.255], [7.0, 4.753, 19.938], [0.271, 8.065, 18.498], [3.201, 4.697, 23.756], [8.102, 6.458, 19.664], [0.431, 6.44, 21.994], [9.595, 2.932, 18.259], [4.278, 8.22, 20.184], [1.73, 8.187, 19.93], [5.695, 1.387, 18.317], [6.991, 8.216, 20.0], [0.433, 2.944, 21.994], [3.151, 9.943, 21.796], [3.8, 9.274, 17.859], [9.818, 4.692, 22.281], [9.481, 8.268, 20.027], [2.459, 6.097, 10.868], [8.274, 3.038, 19.704], [9.365, 6.486, 17.974], [8.452, 1.197, 23.756], [1.904, 9.942, 23.381], [8.01, 10.008, 19.687], [4.865, 1.376, 16.311], [1.302, 9.897, 18.046], [9.818, 1.194, 22.28], [6.009, 1.194, 23.809], [7.153, 6.444, 23.383], [5.503, 4.83, 18.495], [3.202, 8.194, 23.754], [2.828, 6.364, 19.717], [3.202, 1.196, 23.749], [1.384, 6.379, 18.242], [8.449, 4.695, 23.752], [4.567, 4.695, 22.281], [6.893, 3.21, 18.082], [8.453, 8.194, 23.756], [8.402, 9.945, 21.799], [7.275, 6.91, 13.112], [5.681, 2.944, 21.996], [3.152, 6.444, 21.797], [6.01, 8.197, 23.807], [7.049, 1.341, 19.816], [0.429, 9.943, 21.994], [8.757, 6.653, 14.269], [4.57, 1.194, 22.278], [7.156, 9.944, 23.385], [5.681, 6.446, 21.993], [0.503, 10.111, 13.358], [2.503, 2.229, 12.833], [6.042, 7.86, 14.38], [4.03, 2.491, 13.952], [0.349, 1.306, 18.544], [6.675, 2.677, 14.65], [2.244, 8.158, 12.638], [0.23, 4.588, 13.371], [1.811, 4.595, 20.007], [2.318, 8.939, 16.559], [9.081, 10.075, 17.802], [5.298, 1.67, 14.749], [6.691, 6.546, 18.143], [6.396, 5.219, 12.64], [8.495, 4.464, 16.065], [7.512, 1.43, 16.702], [6.929, 9.279, 10.828], [5.879, 4.521, 16.317], [7.384, 9.108, 12.767], [0.435, 4.515, 18.564], [9.789, 0.688, 15.493], [7.18, 3.488, 16.259]]}, "run_times": ["melt and quench of 2 cells with the learned potential PET-MAD, 64 runs (166 atoms): 2,687 to 6,491 s each on 4 vCPUs (AMD EPYC, Intel Xeon).", "r²SCAN relaxation, 128 runs (166 atoms): 112 to 1,077 s each on 16 vCPUs (AMD EPYC, Intel Xeon).", "HSE06 single point, 4 runs (166 atoms): 555 to 1,062 s each on 16 vCPUs (AMD EPYC, Intel Xeon)."]}